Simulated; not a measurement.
{"formula": "WS2", "space_group": "P-6m2", "property": "point defect", "of": {"defect": "Mo on W's site", "site": ["W", "2h", "1/3", "2/3", 0.3233]}, "method": {"name": "r²SCAN+rVV10 supercell at one k-point, searched from several starting structures in PBEsol, corrected for its size, and set against HSE06's band edges", "program": "VASP 6.6.1, with our DFT code for the band edges and the permittivity, and pydefect 0.10.1 for the correction", "known_error": "Twenty-nine levels of Ti to Cu, nearly all in tetrahedral semiconductors, were 0.2 eV from measured ones on average, but both in gaps of over 3.5 eV were 0.8 too high; formation energies were 0.5 eV off for Schottky and Frenkel pairs, nearly all in halides, and a like calculation of neutral oxygen vacancies was 0.8 eV off; those tests had no 4d or 5d guest."}, "notes": ["Charges from +2 to 0 were calculated, in a supercell of 81 atoms whose images lie 9.5 Å apart. There, at one mean-value k-point, away from Γ, VASP relaxed eleven defect structures with PBEsol, and then, with r²SCAN+rVV10, the best at each charge that the defect held. A relaxation stops, often at its first step in the second functional, once it is predicted to gain under 4 meV more in the first or 8 meV in the second, and that gain is counted. One that runs out of steps may have up to 50 meV left. The size correction (after Kumagai and Oba) uses a static permittivity of 4.8 to 12.9 by axis. Of two sites it is on the one that is lowest at a charge of +2, by 0.15 eV in PBEsol. Its other charges were started only there, and on another site its levels may differ.", "Each charge's spin was chosen at a k-point that splits degenerate levels, and in PBEsol unless another came close there, so a higher one may be the true one. Only the nearest neighbours are listed, so longer bonds may be left out.", "The remaining notes are on the crystal's structure and ground state.", "The gap in r²SCAN+rVV10 is typically 20 to 30% too narrow, by our tests."], "caution": "Some of these results are doubtful; see the notes after them.", "structure": {"cell": {"a": 3.169, "c": 19.319}, "sites": [["W", "1a", 0, 0, 0], ["W", "2h", "1/3", "2/3", 0.3233], ["S", "2g", 0, 0, 0.2424], ["S", "2g", 0, 0, 0.4042], ["S", "2h", "1/3", "2/3", 0.0809]], "relaxed_in": "r²SCAN+rVV10", "starting_structure": "a calculated one from the Alexandria database"}, "values": {"host_band_gap_eV": 1.68, "stable_charges": [0], "further_charges_may_be_stable": true, "transition_levels": [], "formation_energy_with_fermi_level_at_valence_band_top_eV": {"0": -0.01}, "formation_energy_with_fermi_level_in_mid_gap_eV": -0.01, "growth_for_these_energies": {"favours_the_defect": "most", "chemical_potentials_from_elements_at_0_K_eV": {"Mo": -0.27, "W": 0.0}, "in_equilibrium_with": ["solid WMoS₄ from the Materials Project"]}}, "ground_state": {"method": "r²SCAN+rVV10", "program": "our DFT code", "energy_above_hull_meV_per_atom": 8, "magnetic_order": "none"}, "notes_on_the_results": {"notes": ["Aligned by the mean electrostatic potential, HSE06's valence-band top lies 0.23 eV below r²SCAN+rVV10's, and its conduction-band bottom 0.21 eV above r²SCAN+rVV10's, whose gap is 1.24 eV with the supercell's settings. These values leave out spin–orbit coupling, which narrows the ground state's gap by 0.07 eV. Unless it is said below, a deep level stays put while those edges move, so its depth changes by that edge's shift.", "The defect is neutral at every Fermi level, with no level in the gap.", "At a charge of 0, it has 6 S at 2.40 Å, where W had 6 S at 2.41 Å.", "Where Mo has a partly filled d or f shell, its levels are less sure, since r²SCAN misplaces such a shell. No run was made at a negative charge, since the search stops where PBEsol shows no level of the defect's own for more electrons, so such a state isn't ruled out.", "The remaining notes are on the crystal's structure and ground state.", "The crystal lies 8 meV per atom above another structure of this formula, a measured one (COD 9012191) in space group P6_3/mmc."]}, "run_times": {"this_property": ["Our DFT code, r²SCAN single point, 2 runs (9 atoms): 6 s (98 k-points) and 12 s (288 k-points) on 4 vCPUs (AMD EPYC).", "Our DFT code, r²SCAN single point with band energies, 3 runs (9 atoms, 98 k-points): from 6 s (bands at 8 k-points) to 14 s (bands at 67 k-points) on 4 vCPUs (AMD EPYC), summing to 29 s.", "Our DFT code, HSE06 single point with band energies (9 atoms, 162 k-points, bands at 2 k-points): 59 s on 16 vCPUs (Intel Xeon).", "Our DFT code, r²SCAN single point with band energies (9 atoms, 162 k-points, bands at 4 k-points): 9 s on 4 vCPUs (Intel Xeon).", "Our DFT code, r²SCAN DFPT Γ-point phonons, permittivity and Born charges with their ground state (9 atoms, 162 k-points, further k-points of its own for the field's response): 32 s on 16 vCPUs (Intel Xeon).", "pydefect, finite-size charge corrections, 6 runs: 2 to 3 s each on 4 vCPUs (Intel Xeon), summing to 16 s.", "Its runs, timed or not, include those on the perfect crystal, and any on an element, but not those behind its hull of competing phases."]}}